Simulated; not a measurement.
{"subject": "Diffusion of one W adatom on W(110) with Ta in a quarter of its top layer", "series": ["Adatoms on W(110) with Ta in a quarter of its top layer, in which the adatom changes", "W adatoms on W(110), with a solute in a quarter of its top layer, in which the solute changes"], "substrate": "The cell has Ta₄W₆₀ and one adatom, in 10.95 × 10.95 Å at 109°, and is 22.2 Å high. It was cut from the bcc crystal (a = 3.162 Å in r²SCAN+rVV10), with close-packed rows along x, and its lowest 32 atoms are held. The added element's arrangement is a chosen model, p(2×2), and wasn't compared with others, such as mixed, clustered or misfitted ones. The clean slab was relaxed in each semilocal method, also from one random shake, which found nothing lower by over 0.02 eV. No other reconstruction was tried, whatever the real face does.", "method": {"r²SCAN+rVV10": "Plane-wave PAW in the DFT code, with a cutoff of 450 eV (the middle of a smooth one), 3 × 3 k-points centred on Γ, Gaussian smearing of 0.15 eV extrapolated to zero, and a dipole correction. Spin is collinear, with a free moment. Each site and saddle is converged to 0.03 eV/Å on DFT's own forces, and each saddle's DFT curvature along its path is negative or nearly zero, unless a doubt says otherwise. Forces had an SCF tolerance of 1e-6 eV an atom, which is looser than the default. Each energy had the default, and the program's search for lower electronic states.", "PBEsol": "Converged in the same way at its own lattice constant (-0.2%), with a cutoff of 420 eV. Its points began at r²SCAN+rVV10's, and it had no search of its own for other sites or paths.", "RPBE": "Converged in the same way at its own lattice constant (+1.1%), with a cutoff of 420 eV. Its points began at r²SCAN+rVV10's, and it had no search of its own for other sites or paths.", "search": "The learned potential PET-MAD-S v1.6.0 and then PET-OMat-S v1.0.0, corrected to this case's 18 r²SCAN+rVV10 points, proposed the structures. From 14 unlike places it found 2 sites and traced 4 paths between sites, and 2 exchanges with one surface atom, of which DFT followed the lowest if it came within about 0.6 eV of the hops. Every energy here is DFT's, but which sites a saddle joins, and the stability of each point in other directions, rest on that corrected potential. An exchange that DFT didn't follow can still end far below the adatom's lowest site.", "left_out": "The energies have no zero-point or thermal part, and no spin–orbit coupling. The cell is neutral, and the surface has no defects but those named."}, "known_errors": ["No measurement on a strained, capped, alloyed or partly covered metal was compared. Against 87 measured barriers on flat faces, mostly of metals, r²SCAN+rVV10's median error is 26% (0.08 eV), more often too high than too low, which misses our mark of 20%. Between cases that share an adatom or a substrate and differ by over 0.1 eV, it has the right order in 169 of 186 pairs, with a mean error of 47% of the mean difference. The measurements have errors too, and those of different laboratories sometimes differ severalfold. On the 67 that all three have, the median errors are 25% in r²SCAN+rVV10, 26% in PBEsol and 19% in RPBE.", "Against 26 measured adsorption energies of metal atoms, nearly all on metals, r²SCAN+rVV10's median error is 26% (0.53 eV; always guessing the measured median gives 15%), and it binds too strongly in 21. That misses our mark of 10%.", "A harder search from other starts, begun on another potential, was made for 24 random cases of this sort. It changed none of 31 barriers by over 0.03 eV, and 2 more had a value in only one of the searches. Rearranged structures are only met by chance, and it met one over 0.1 eV below the usual search's lowest in 1 of those cases. In one its lowest site was 1.6 eV (20%) higher.", "In 15 random cases on flat metals, two more layers with a finer k-mesh and more vacuum changed barriers by a mean of 0.01 eV (2% of their mean size) and at most 0.03 eV, and adsorption energies by a mean of 0.04 eV (1% or less of their mean size) and at most 0.14 eV. In 1 case the larger cell gave no barrier. In one more the two cells' lowest sites were unlike structures, 2.8 eV apart.", "In 11 random cases on flat metals, a wider cell changed barriers by a mean of 0.01 eV (3% of their mean size) and at most 0.07 eV, and adsorption energies by a mean of 0.04 eV (1% of their mean size) and at most 0.11 eV. In one more the two cells' lowest sites were unlike structures, 1.1 eV apart."], "meanings": "An adsorption energy is from the clean slab and the free atom, and is negative where the atom binds. A barrier for hopping is the highest saddle on the lowest route that was found from the adatom's lowest site to a copy of it, less that site's energy. A structure counts as rearranged, and not as a site, if an atom of the slab has left its place, or if the adatom lies over 2 Å below where it would touch the slab from above (by covalent radii).", "energies_eV": {"barrier for hopping, in the easiest direction": {"r²SCAN+rVV10": 1.61, "PBEsol": 1.582, "RPBE": 1.533}, "adsorption energy": {"r²SCAN+rVV10": -6.952, "PBEsol": -7.693, "RPBE": -6.515}}, "agreement_between_methods": ["The barrier for hopping spans 0.077 eV among these 3 methods, or 5% of their mean size.", "The adsorption energy spans 1.178 eV among these 3 methods, or 17% of their mean size.", "They agree on the sign of each energy that more than one of them gives."], "rates_per_second": {"about": "At 25, 100, 250 and 400 °C, for crossing one copy of that saddle from the site that its barrier counts from, by transition-state theory with no tunnelling or recrossing. Every method takes r²SCAN+rVV10's prefactors, which treat the adatom alone, on a held slab, as a quantum harmonic oscillator. The prefactors haven't been checked against measurements, and an error of 0.1 eV in a barrier changes a rate 49-fold at 25 °C and 5.6-fold at 400 °C.", "hopping, in the easiest direction": {"prefactor": "2.2e12, 2.2e12, 2.2e12, 2.2e12 (from vibrations of 2.1, 3.5 and 5.8 THz at the site, and 3.3 and 5.7 THz across the saddle)", "r²SCAN+rVV10": "1.3e-15, 3.9e-10, 6.7e-4, 1.9e0", "PBEsol": "4.0e-15, 9.4e-10, 1.3e-3, 3.1e0", "RPBE": "2.7e-14, 4.3e-9, 3.7e-3, 7.2e0", "fastest_over_slowest": "20, 11, 5.5, 3.8"}}, "routes_in_r²SCAN+rVV10": {"barrier for hopping, in the easiest direction": "Routes of this height span the whole plane. On the corrected potential one of them has 2 moves, of 2.4 and 3.1 Å, and advances by (1.8, -5.2) Å."}, "sites_and_saddles_in_r²SCAN+rVV10": {"lowest site": {"place": "0.3 Å from a long bridge (the lattice's own site)", "nearest_neighbours_A": "2 W at 2.46, 1 W at 2.62, 1 Ta at 2.99", "height_over_the_clean_slab's_outermost_atom_A": 1.74, "most_displaced_atom_of_the_slab": "Ta, by 0.10 Å", "adatom's_Bader_charge_e": -0.28, "adatom's_Hirshfeld_moment_muB": 0.0, "change_in_the_work_function_eV": -0.5, "atoms_around_the_adatom_A": "W 0.00 0.00 0.00; W -0.68 -1.48 -1.84; W 1.17 1.14 -1.84; W -1.59 1.13 -1.75; Ta 2.03 -1.44 -1.65; W 0.25 -0.17 -4.03; Ta -3.43 -1.44 -1.73; Ta 0.22 3.71 -1.73"}, "saddle of the hop": {"energy_over_the_lowest_site_eV": 1.61, "place": "a short bridge", "nearest_neighbours_A": "1 W at 2.36, 1 Ta at 2.48", "height_over_the_clean_slab's_outermost_atom_A": 1.82, "most_displaced_atom_of_the_slab": "W, by 0.12 Å", "adatom's_Bader_charge_e": -0.26, "adatom's_Hirshfeld_moment_muB": 0.0, "change_in_the_work_function_eV": -0.42, "adatom's_rough_share_of_the_motion_along_the_path": 0.92, "atoms_around_the_adatom_A": "W 0.00 0.00 0.00; W -1.29 0.03 -1.97; Ta 1.61 0.05 -1.88; W -0.29 -2.48 -1.84; W 0.58 2.54 -1.84; W -2.16 2.62 -1.90; W 2.46 -2.55 -1.90"}, "other site 1": {"energy_over_the_lowest_site_eV": 0.578, "place": "a long bridge (the lattice's own site)", "nearest_neighbours_A": "1 W at 2.42, 1 Ta at 2.52, 1 W at 2.77, 1 W at 2.78", "height_over_the_clean_slab's_outermost_atom_A": 1.75, "most_displaced_atom_of_the_slab": "W, by 0.15 Å", "adatom's_Bader_charge_e": -0.31, "adatom's_Hirshfeld_moment_muB": 0.0, "change_in_the_work_function_eV": -0.47, "atoms_around_the_adatom_A": "W 0.00 0.00 0.00; W -0.88 -1.26 -1.88; Ta 1.03 1.44 -1.80; W -1.69 1.34 -1.73; W 1.84 -1.15 -1.74; W 0.07 0.09 -4.05"}}, "clean_surface": {"work_function_eV": {"r²SCAN+rVV10": 4.93, "PBEsol": 4.85, "RPBE": 4.62}, "top_layer's_d_band_centre_from_the_Fermi_level_eV": {"r²SCAN+rVV10": {"Ta": 0.87, "W": 0.09}}}, "free_atom": {"moment_muB": {"r²SCAN+rVV10": 6.0, "PBEsol": 6.0, "RPBE": 6.0}, "note": "Each is that method's lowest state, while the real atom has 4 unpaired electrons (by ASE's table)."}, "run_times": ["r²SCAN+rVV10 relaxation of a bulk metal in the DFT code (1 atoms): 9 s on 8 vCPUs (AMD EPYC).", "r²SCAN+rVV10 relaxation of a clean slab (64 atoms): 400 s on 16 vCPUs (AMD EPYC).", "search for sites and paths on the learned potential PET-MAD-S v1.6.0 (65 atoms): 319 s on 8 vCPUs (AMD EPYC).", "r²SCAN+rVV10 single points that steer the search in the DFT code, 6 runs (65 atoms): 97 to 496 s each on 16 vCPUs (AMD EPYC, Intel Xeon, Intel Xeon 6975P-C).", "search for sites and paths on the learned potential PET-OMat-S v1.0.0, corrected to the DFT points so far, 3 runs (65 atoms): 109 to 352 s each on 8 vCPUs (AMD EPYC, Intel Xeon).", "r²SCAN+rVV10 points that settle a minimum, and its search for lower states, in the DFT code, 2 runs (65 atoms): 433 to 822 s each on 16 vCPUs (AMD EPYC, Intel Xeon 6975P-C).", "r²SCAN+rVV10 points that settle a saddle, and its search for lower states, in the DFT code (65 atoms): 1,499 s on 16 vCPUs (Intel Xeon Platinum 8488C).", "r²SCAN+rVV10 single point of a clean slab, with the search for lower states, in the DFT code (64 atoms): 1,522 s on 16 vCPUs (AMD EPYC).", "r²SCAN+rVV10 states of a free atom in the DFT code (1 atoms): 31 s on 8 vCPUs (AMD EPYC).", "r²SCAN+rVV10 single points for the adatom's vibrations in the DFT code, 2 runs (65 atoms): 247 to 301 s each on 16 vCPUs (Intel Xeon, Intel Xeon 6975P-C).", "PBEsol relaxation of a bulk metal in the DFT code (1 atoms): 8 s on 8 vCPUs (AMD EPYC).", "PBEsol relaxation of a clean slab, 2 runs (64 atoms): 21 to 858 s each on 16 vCPUs (AMD EPYC, Intel Xeon).", "PBEsol single point of a clean slab, with the search for lower states, in the DFT code (64 atoms): 403 s on 16 vCPUs (AMD EPYC).", "PBEsol states of a free atom in the DFT code (1 atoms): 13 s on 8 vCPUs (AMD EPYC).", "PBEsol points that settle a minimum, and its search for lower states, in the DFT code (65 atoms): 319 s on 16 vCPUs (AMD EPYC).", "PBEsol points that settle a saddle, and its search for lower states, in the DFT code (65 atoms): 453 s on 16 vCPUs (Intel Xeon).", "RPBE relaxation of a bulk metal in the DFT code (1 atoms): 7 s on 8 vCPUs (AMD EPYC).", "RPBE relaxation of a clean slab, 2 runs (64 atoms): 28 to 447 s each on 16 vCPUs (AMD EPYC, Intel Xeon).", "RPBE single point of a clean slab, with the search for lower states, in the DFT code (64 atoms): 316 s on 16 vCPUs (Intel Xeon).", "RPBE states of a free atom in the DFT code (1 atoms): 13 s on 8 vCPUs (AMD EPYC).", "RPBE points that settle a minimum, and its search for lower states, in the DFT code (65 atoms): 628 s on 16 vCPUs (Intel Xeon).", "RPBE points that settle a saddle, and its search for lower states, in the DFT code (65 atoms): 718 s on 16 vCPUs (Intel Xeon Platinum 8488C)."]}